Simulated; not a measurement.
{"formula": "LaRu2C2", "space_group": "Fddd", "property": "Mössbauer parameters", "of": {"nucleus": "99Ru"}, "method": {"name": "r²SCAN", "program": "dft", "known_error": "In our tests its isomer shifts missed 11 measured ones by 0.06 mm/s on average, of a range of 1.9."}, "notes": ["The parameters are for atoms at rest. Velocities are for the γ ray of 89.4 keV. The coupling is eQVzz, for the excited level's tabulated quadrupole moment Q of +231 mb (Stone, IAEA, INDC(NDS)-0833, 2021).", "The isomer shift is against Ru metal, from the density at the nucleus by a straight line that is fitted to the measured shifts of 11 sites. Four of those are complex ions, which we calculated in salts of our own choice. We haven't compared this nucleus's calculated couplings with measured ones."], "values": {"sites": {"Ru": {"isomer_shift_mm_per_s": -0.15, "quadrupole_coupling_mm_per_s": -0.36, "Vzz_1e21_V_per_m2": -4.63, "asymmetry": 0.7, "Vzz_axis": "along c"}}}, "structure": {"origin_choice": 2, "cell": {"a": 6.325, "b": 9.115, "c": 9.791}, "sites": [["La", "8a", 0.125, 0.125, 0.125], ["Ru", "16g", 0.125, 0.125, 0.4894], ["C", "16f", 0.125, 0.4438, 0.125]], "relaxed_in": "r²SCAN", "starting_structure": "a calculated one, made by putting other elements into a structure from the Materials Project or the Crystallography Open Database and relaxing it with the learned potential PET-OMat"}, "ground_state": {"method": "r²SCAN", "program": "dft", "energy_above_hull_meV_per_atom": 40, "magnetic_order": "none"}, "notes_on_the_results": {"notes": ["By Löwdin's projections, Ru's d orbitals hold 7.11 electrons, and dxy + dx²−y² − (dxz + dyz)/2 − dz² is +0.08, with z along the axis of Vzz. These counts move charge from anions to cations, so they compare only between sites with like neighbours, and to about 0.03 electron. A positive imbalance makes Vzz more positive, but uneven p orbitals, which aren't counted, often outweigh it."]}, "run_times": {"this_property": ["r²SCAN single point with electric field gradients, 2 runs (10 atoms): 12 s (1,372 k-points) and 18 s (2,880 k-points) on 16 vCPUs (AMD EPYC).", "r²SCAN single point (10 atoms, 9×9×9 k-mesh): 30 s on 4 vCPUs (AMD EPYC).", "Together these used 10 vCPU-minutes."]}}